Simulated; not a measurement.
{"formula": "CsK2BP2", "space_group": "C2/c", "property": "electric field gradients and quadrupole couplings", "method": {"name": "r²SCAN+rVV10", "program": "dft", "known_error": "In our tests on 74 crystals, 83 quadrupole couplings of various elements lay typically 10% from the measured ones, and within 25% four times in five, though small ones can be far off."}, "notes": ["The gradients are for atoms at rest. Vzz is the tensor's principal value of largest size. A coupling is the size of eQVzz/h, for the isotope's tabulated quadrupole moment Q (Stone, IAEA, INDC(NDS)-0833, 2021).", "The remaining notes are on the crystal's structure and ground state.", "The gap in r²SCAN+rVV10 is typically 20 to 30% too narrow, by our tests."], "caution": "Some of these results are doubtful; see the notes after them.", "values": {"sites": {"Cs": {"Vzz_1e21_V_per_m2": 6.29, "asymmetry": 0.83, "isotope": "133Cs", "quadrupole_coupling_size_MHz": 0.522, "highest_NQR_line_MHz": 0.104}, "K": {"Vzz_1e21_V_per_m2": -1.85, "asymmetry": 0.8, "isotope": "39K", "quadrupole_coupling_size_MHz": 2.7, "highest_NQR_line_MHz": 1.49}, "B": {"Vzz_1e21_V_per_m2": -2.92, "asymmetry": 0.02, "Vzz_axis": "towards a neighbouring P", "isotope": "11B", "quadrupole_coupling_size_MHz": 2.86, "highest_NQR_line_MHz": 1.43}, "P": {"Vzz_1e21_V_per_m2": -1.9, "asymmetry": 0.37}}}, "structure": {"cell": {"a": 10.028, "b": 8.681, "c": 9.105, "beta": 109.54}, "sites": [["Cs", "4e", 0, 0.1622, 0.25], ["K", "8f", 0.205, 0.4547, 0.9843], ["B", "4e", 0, 0.7701, 0.25], ["P", "8f", 0.1339, 0.2313, 0.6632]], "relaxed_in": "r²SCAN+rVV10", "starting_structure": "a calculated one from the Open Quantum Materials Database"}, "ground_state": {"method": "r²SCAN+rVV10", "program": "dft", "energy_above_hull_meV_per_atom": 10, "magnetic_order": "none"}, "notes_on_the_results": {"notes": ["By Löwdin's projections, B's p orbital along the axis of Vzz holds 1.00 electrons, and the two across it 0.78 each on average. These counts move charge from anions to cations, so they compare only between sites with like neighbours, and to about 0.03 electron. In our tests such counts followed large changes of a gradient, but not always those of about 10%.", "Where the asymmetry is near 1, Vzz's sign and axis say little."]}, "run_times": {"this_property": ["r²SCAN+rVV10 single point with electric field gradients (12 atoms, 128 k-points): 8 s on 16 vCPUs (AMD EPYC).", "r²SCAN+rVV10 single point (12 atoms, 128 k-points): 14 s on 16 vCPUs (AMD EPYC).", "Together these used 5.9 vCPU-minutes."]}}